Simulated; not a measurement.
{"series": "the N 1s line of N that is bonded to two Si and one H at an interface, from that of the GaN there, by the stack", "what_changes": "the stack, and the atom's own place and strain", "about": "These values are gathered from the members' own records, and the series may have further members that aren't given here. A pair of members is compared in the methods that have both. The methods disagree on it if two put it in opposite orders, each by more than any stated margin, and it's otherwise too close to tell if one is within that margin. Signs are counted likewise. A percentage is null where the mean size is within the margin. Agreement between methods doesn't show that they're right.", "quantities": [{"quantity": "its shift, in eV", "methods_and_checks": ["XPS binding energies by ΔSCF in VASP 6.6.1, with plane waves to 420 eV and PAW potentials, in the screened hybrid HSE06, the meta-GGA r²SCAN and the GGA PBEsol, each self-consistent. A binding energy is the total energy with one core electron taken from one atom, less the ground state's, with the atoms held. The valence electrons relax about the hole. The hole is spherical and has no spin, and the other core electrons are frozen, so there are no multiplets, spin–orbit splittings, satellites or widths. The structures were relaxed beforehand in our DFT code's HSE06. The runs have the one k-point (¼, ¼, ¼). The electron leaves the cell, and the hole's periodic images are removed by this study's own solution of Komsa and Pasquarello's model, with the layers' calculated optical permittivities. That leaves a lone hole at its nearest interface, with the thick layer on each side going on for ever, and with any layer of under 8.5 Å between them as it is. No layer has free carriers. Each binding energy is calculated as a difference from the same line in a gas, and put on an absolute scale by the measured N 1s at 405.56 eV in NH₃ (as given in Huang, J. Chem. Theory Comput., 20, 7990, 2024). A shift uses no measured value. The valence edge of GaN is its bulk's, at the layer's middle in the clean stack, in each functional's own bands, and a crystal's includes spin–orbit coupling. Its distance from this cell's last filled level is our DFT code's, with r²SCAN's for PBEsol. A measurement from the Fermi level is higher by that level's height over the edge. Against measurements, this study's HSE06 values (r²SCAN's at metals) were off on average by 0.32 eV (28.4%) in 55 shifts of atoms at interfaces or defects (with the right sign in 50 of the 51 of 0.3 eV or more), 0.33 eV (12.1%) in 16 shifts between layers (with the right sign in 16 of the 16 of 0.3 eV or more) and 0.42 eV (42% of a typical shift of 1 eV) in 38 lines counted from another element's or from a metal's Fermi level. Our marks are 25% with nine right signs in ten for each of the first two groups, and 0.5 eV for the third. By those, the first misses. Without GeO₂'s values, whose miss led us to change Ge's PAW file, the first group was 0.29 eV (26.6%) off, and the first misses. 49 more measured values have no calculated one. A measured peak's assignment to a bonding is itself often inferred, and some were measured on another shell, as Ga's and Ge's 3d. As a test of the frozen core, HSE06's shifts between gas molecules were set against all-electron ΔSCF in PySCF: N 1s was, on average over 5 shifts, 0.07 eV (2%) off. Each value is one atom's, in one small model, and atoms of one bonding differ by a few tenths of an eV in a glass. The core is frozen but for the hole."], "members": [{"member": "N169 in a stack of Si₃N₄ on GaN(1-100), 1.5 Å into the amorphous Si₃N₄ from interface 1", "HSE06": -0.22, "r²SCAN": -0.12, "PBEsol": -0.25}, {"member": "N183 in a stack of Si₃N₄ on the polar faces of GaN, 1.8 Å into the amorphous Si₃N₄ from interface 2", "HSE06": 0.76, "r²SCAN": 0.8, "PBEsol": 0.65}], "agreement": {"margin": 0.1, "all methods": {"on_each_member's_sign": {"agree": 2, "disagree": 0}, "on_each_pair's_order": {"agree": 1, "disagree": 0}}, "r²SCAN against HSE06": {"on_each_member's_sign": {"agree": 2, "disagree": 0}, "on_each_pair's_order": {"agree": 1, "disagree": 0}, "mean_difference": 0.07, "mean_absolute_difference_as_percent_of_the_mean_size": 14.3, "mean_absolute_difference_in_changes_between_members_as_percent_of_their_mean_size": 6.1}, "PBEsol against HSE06": {"on_each_member's_sign": {"agree": 2, "disagree": 0}, "on_each_pair's_order": {"agree": 1, "disagree": 0}, "mean_difference": -0.07, "mean_absolute_difference_as_percent_of_the_mean_size": 14.3, "mean_absolute_difference_in_changes_between_members_as_percent_of_their_mean_size": 8.2}}}]}